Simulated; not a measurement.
{"formula": "Ta5Mo4Cr", "space_group": "P4/mmm", "property": "Bader charges", "method": {"name": "r²SCAN, with Bader's analysis of the density", "program": "our DFT code", "known_error": "In our tests on over 100 crystals, our DFT code's and VASP's mean charges of an element differed by 0.01 e in the median, and by about 0.3 e at most, in perchlorates, where our DFT code's match a calculation with all the electrons."}, "notes": ["Sites are numbered by element in the order of the structure's list, and are given only where an element's atoms differ by 0.05 e or more.", "A Bader charge is not an oxidation state: in a salt it's usually smaller, and in an alloy it also counts how the atoms share the space.", "Our own script averages the atoms' charges, and gives any maximum of the density on a bond between two like atoms of a non-metal or metalloid to those atoms.", "Electrons between the atoms, as in an electride, count as an atom's unless the density has a maximum there.", "The values leave out spin–orbit coupling.", "The remaining notes are on the crystal's structure and ground state.", "r²SCAN puts the magnetic metals Cr, Fe and Co too low in energy beside many of their compounds, so one that has been made can seem unstable, most of all where that element is among its competing phases.", "r²SCAN can give a metal moments that are too large, or that the real one lacks, and can choose the wrong order."], "structure": {"cell": {"a": 3.196, "c": 15.971}, "sites": [["Ta", "1a", 0, 0, 0], ["Ta", "2g", 0, 0, 0.2025], ["Ta", "2g", 0, 0, 0.4041], ["Mo", "2h", 0.5, 0.5, 0.1012], ["Mo", "2h", 0.5, 0.5, 0.3039], ["Cr", "1d", 0.5, 0.5, 0.5]], "relaxed_in": "r²SCAN", "starting_structure": "a calculated one from the Alexandria database"}, "values": {"mean_charges_e": {"Ta": 0.51, "Mo": -0.58, "Cr": -0.24}, "charges_of_unlike_sites_e": {"Ta1": 0.57, "Ta2": 0.56, "Ta3": 0.44}, "mean_basin_volumes_Å3": {"Ta": 15.7, "Mo": 17.7, "Cr": 13.9}}, "ground_state": {"method": "r²SCAN", "program": "our DFT code", "energy_above_hull_meV_per_atom": 41, "magnetic_order": "ferromagnetic"}, "run_times": {"this_property": ["Our DFT code, r²SCAN single point with Bader charges (10 atoms, 512 k-points, spin-polarised): 1.8 min on 4 vCPUs (AMD EPYC)."]}}